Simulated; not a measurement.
{"formula": "Rb2CuTaSe4", "space_group": "Fddd", "property": "lattice thermal conductivity", "of": {"temperature_K": 600}, "method": {"name": "the phonons' Boltzmann equation with three-phonon, four-phonon and isotope scattering, and wave-like tunnelling between branches, on forces from r²SCAN+rVV10", "program": "The DFT code, phono3py 4.13 and FourPhonon 1.3, with our own scripts for the force constants", "known_error": "In our tests near 300 K, some in PBEsol, crystals that were too anharmonic for this method or had imaginary modes came out at 0.3 to 4 times the measured value."}, "notes": ["Wavevectors q are in the reciprocal axes of the conventional cell.", "The values leave out spin–orbit coupling.", "The remaining notes are on the crystal's structure and ground state.", "r²SCAN+rVV10 puts Cu's and Ag's filled d levels too high, so such a compound's gap is typically 0.6 to 1.1 eV too narrow, and can close."], "caution": "Some of these results are doubtful; see the notes after them.", "values": {"conductivity_W_per_m_K": null}, "structure": {"origin_choice": 2, "cell": {"a": 5.737, "b": 13.816, "c": 24.436}, "sites": [["Rb", "16g", 0.125, 0.125, 0.4457], ["Cu", "8a", 0.125, 0.125, 0.125], ["Ta", "8b", 0.125, 0.125, 0.625], ["Se", "32h", 0.1198, 0.2747, 0.9314]], "relaxed_in": "r²SCAN+rVV10", "starting_structure": "a measured one from the Crystallography Open Database"}, "ground_state": {"method": "r²SCAN+rVV10", "program": "dft", "energy_above_hull_meV_per_atom": 0, "magnetic_order": "none"}, "notes_on_the_results": {"notes": ["The conductivity isn't settled, since at 600 K the calculated widths of its phonons are on average 12.2% of their frequencies, and we trust this perturbation theory only up to 8%. Without four-phonon scattering, whose calculated rates are unsure once they are so high, the mean width would be 4.6%. The fitted force constants give no imaginary phonon.", "The solution itself came to 0.41 W/(m K), as a mean over directions. That and the figures below may be far off, and count as no values. In our tests, crystals that were too anharmonic mostly came out at 0.4 to 0.9 times their measured conductivities, but CuI at 4 times. The force constants were fitted to the forces in 86 randomly displaced supercells, with Born charges found by perturbation theory with r²SCAN.", "By direction, the solution came to 0.67 W/(m K) along a, 0.32 along b and 0.24 along c.", "The heat capacity is 1.35 MJ/(m³ K). In displacements as large as classical thermal motion's, the cubic forces are 29% of the harmonic ones. The strongest bonds set that figure, which says little of a loosely held atom. Over all the modes, most of which carry little heat, the phonons' widths are on average 12.2% of their frequencies, and would be 4.6% without four-phonon scattering. Four-phonon collisions make 24% of the scattering of those that carry the heat.", "Half of the heat is carried by phonons below 27 cm⁻¹, and nine tenths below 76, in a spectrum that reaches 295 and whose widest gap runs from 179 to 258. Half is carried by free paths of over 5.4 nm, in modes that hold 1.1% of the heat capacity. Half is carried by phonons that are faster than 1.4 km/s, and half by those that live longer than 3.4 ps. These medians follow whichever modes still carry the heat, so more scattering can raise them. Those figures are of the mean over directions. In the worst one, half of the heat is carried by modes that hold 0.10% of the heat capacity, and the carriers' velocities have a median component that way of 0.92 km/s, and their lifetimes a median of 9.2 ps. In the best, those are 1.3%, 1.3 km/s and 2.1 ps.", "By frequency, in steps of 20 cm⁻¹ from zero, the shares of the heat are 34, 37, 15, 5, 3 and 2%, with 4% above 120. By branch, counted from the lowest at each wavevector, the first 6 carry 23, 16, 16, 11, 7 and 3%, and the other 42 together 25%.", "These are the 8 modes with the largest shares of the heat on this mesh of 540 wavevectors, each with its number of equivalent wavevectors, its frequency, speed and lifetime, and their joint share: branch 3 at q = (0, 1/5, 0), ×2, 11 cm⁻¹, 2.3 km/s, 39 ps, 3.9%; branch 3 at q = (1/9, 0, 0), ×2, 24 cm⁻¹, 3.6 km/s, 7.1 ps, 2.5%; branch 4 at q = (1/9, 1/5, 1/3), ×8, 28 cm⁻¹, 2.9 km/s, 4.1 ps, 2.4%; branch 4 at q = (1/9, 1/5, 0), ×4, 27 cm⁻¹, 3.4 km/s, 4.4 ps, 2.0%; branch 3 at q = (0, 0, 1/3), ×2, 12 cm⁻¹, 2.5 km/s, 17 ps, 1.9%; branch 1 at q = (0, 1/5, 1/3), ×4, 9 cm⁻¹, 1.4 km/s, 27 ps, 1.7%; branch 3 at q = (0, 1/5, 1/3), ×4, 14 cm⁻¹, 2.0 km/s, 14 ps, 1.7%; branch 1 at q = (1/9, 0, 1/3), ×4, 12 cm⁻¹, 1.9 km/s, 10 ps, 1.5%. The modes nearest Γ also stand for the longer waves that the mesh misses, so their shares, and those of the lowest frequencies, depend on the mesh. The four-phonon rates are sampled at random, so the lifetime and share of a mode that is scattered mostly that way can be far off.", "It would be 28% higher without four-phonon scattering, the same with one isotope of each element, and 1% higher by relaxation times. Tunnelling between modes gives 32% of it, or 0.13 W/(m K), which is left out of the shares of the heat above. Our own correction for the longest sound waves, which phono3py's mesh samples poorly, gives 8% of the conductivity. In grains of 100 nm, whose walls scatter every phonon, it is 0.38 W/(m K), or 93% as much. That includes 0.13 W/(m K) of tunnelling, which was calculated again with the walls' scattering added to the modes' widths. Of the heat in those grains, tunnelling aside, half is carried below 29 cm⁻¹ and nine tenths below 83, and the lowest three branches carry 50%. With tunnelling, the conductivity within such a grain is 0.64 W/(m K) along a, 0.28 along b and 0.22 along c. Tunnelling isn't calculated again for the mean values without four-phonon scattering and with one isotope of each element, but is held at 0.13 W/(m K).", "By the fitted force constants, the lowest optical mode at Γ is 22 cm⁻¹, with 46% of its kinetic energy on Se, 26% on Ta, 17% on Rb and 11% on Cu; and the lowest mode of the waves that double the cell, at the zone-boundary point q = (0, 0, 1), is 9 cm⁻¹, with 44% of its kinetic energy on Se, 25% on Ta and 21% on Rb. Under 40 cm⁻¹ the fit can be off by tens of cm⁻¹, and can hide a weak instability. A mode can be low because its atoms are heavy, so these shares needn't show which atom is held most loosely.", "At 600 K its phonons are strongly damped. Heat then also shifts their frequencies, which is left out, and can change the value by a third or more.", "A separate calculation of its harmonic spectrum, by frozen waves, found no imaginary mode at its own wavevectors."]}, "run_times": {"this_property": ["Drawing of randomly displaced supercells: 3 s on 4 vCPUs (AMD EPYC).", "r²SCAN+rVV10 single point, 90 runs: from 13 s (48 atoms, 6 k-points) to 67 s (80 atoms, 12 k-points) on 16 vCPUs (AMD EPYC), summing to 43 min.", "r²SCAN DFPT permittivity and Born charges with their ground state (16 atoms, 40 k-points, further k-points of its own for the field's response): 22 s on 16 vCPUs (AMD EPYC).", "phono3py and FourPhonon, phonon Boltzmann transport with three-phonon scattering and randomly sampled four-phonon processes, after a fit of force constants to given forces (16 atoms, 540 three-phonon q-points): 5.6 min on 16 vCPUs (AMD EPYC).", "Together these used 13 vCPU-hours."]}}